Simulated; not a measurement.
{"formula": "Ba12Pd6Ag", "space_group": "Im-3", "property": "Bader charges", "method": {"name": "r²SCAN, with Bader's analysis of the density", "program": "our DFT code", "known_error": "In our tests on over 100 crystals, our DFT code's and VASP's mean charges of an element differed by 0.01 e in the median, and by about 0.3 e at most, in perchlorates, where our DFT code's match a calculation with all the electrons."}, "notes": ["A Bader charge is not an oxidation state: in a salt it's usually smaller, and in an alloy it also counts how the atoms share the space.", "Our own script averages the atoms' charges, and gives any maximum of the density on a bond between two like atoms of a non-metal or metalloid to those atoms.", "Electrons between the atoms, as in an electride, count as an atom's unless the density has a maximum there."], "caution": "The crystal's structure or ground state is in some doubt; see the notes after the results.", "values": {"mean_charges_e": {"Ba": 0.92, "Pd": -1.46, "Ag": -1.48}, "mean_basin_volumes_Å3": {"Ba": 37.9, "Pd": 37.2, "Ag": 63.9}, "electrons_outside_the_atoms_per_formula_unit": 0.82}, "structure": {"cell": {"a": 11.508}, "sites": [["Ba", "24g", 0, 0.182, 0.3146], ["Pd", "12e", 0.1196, 0, 0.5], ["Ag", "2a", 0, 0, 0]], "relaxed_in": "r²SCAN", "starting_structure": "a calculated one from the Alexandria database"}, "ground_state": {"method": "r²SCAN", "program": "our DFT code", "energy_above_hull_meV_per_atom": 44, "magnetic_order": "ferromagnetic"}, "notes_on_the_results": {"notes": ["The density has maxima away from the nuclei, whose 0.82 electrons per formula unit belong to no atom.", "The basins leave out 3% of the cell, where the density is under 0.001 electrons per bohr³ or belongs to no atom.", "The remaining notes are on the crystal's structure and ground state.", "DFT often gives a metal weak moments that the real one lacks, so this one's may not be real."]}, "run_times": {"this_property": ["Our DFT code, r²SCAN single point with Bader charges, 2 runs (19 atoms, 5×5×5 k-mesh, spin-polarised): 82 s to 2.0 min each on 16 vCPUs (Intel Xeon)."]}}